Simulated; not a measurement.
{"material": "Ta(110) on KBr(001) (rock salt structure)", "family": "metal films on oxides and halides", "design": {"metal": "Ta(110)", "substrate": "KBr(001)"}, "interface": "Ta(110) on KBr(001) (rock salt structure)", "metal_structure": "bcc", "model": "A clean film on a clean face, at 0 K. It is strained to a common cell with at least six of its atoms to a layer, and never to a smaller one or a multiple of that, even where the two lattices match, so it usually meets the face at many different sites. The work of adhesion is the work to part them, or twice the metal's surface energy if that is less. The contact angle follows from it by the Young–Dupré equation.", "method": "r²SCAN+rVV10 with PAW, in the DFT code. The learned potential PET-MAD searched for the face's reconstruction and the film's placing, and DFT relaxed the lowest that it found, with the ceramic's lower half held and the film's outer layers rigid. There is no dipole correction. Each material's crystal, the ceramic's surface energy and the metal's were calculated once beforehand, and aren't among this design's timed runs. The crystals are from the DFT code, and a surface energy whose method isn't given above is from the DFT code.", "check_against_measurements": {"summary": "The work of adhesion was compared with published wetting, mostly read at second hand (Harding 1970, Ogino 1973, Li 1992, Gladkikh 2015, and others). Nearly all is of liquid drops, whose works were divided by 0.78, the median ratio of the liquids' measured tensions to the calculated surface energies. On 46 pairs, changes were 0.73 J/m² off, against 0.84 for predicting none, but changes of substrate alone were no better than predicting none, and Fe, Co and Ni on silica came out about 1 J/m² too low. So the least change is supported only for a change of metal. A single contact angle, fitted to all pairs, does better, at 0.60. Pairs that reacted in the laboratory were left out, though some are allowed here, such as Ti on MgO. The angle was not scored, and the height and the barrier are unchecked. Three pairs that were found later, on Y₂O₃ and BaTiO₃, were missed by 0.4 to 0.6 J/m², and leave those figures nearly as they are. Only 16 of the listed crystals were compared, so the rest are unchecked, as are films of Sb, Bi and compounds.", "properties": {"work of adhesion": {"bar": "missed, with an error in a change of 0.73 J/m² where at most 0.45 was allowed, and 73% of signs right where 80% were needed", "least_change_taken_as_resolved": "0.8 J/m²"}}, "failed": {"a work of adhesion's change between two substrates": "an error in a change of 0.68 J/m², against a bar of 0.45 and 0.60 for predicting no change"}}, "work_of_adhesion_J_per_m2": 0.45, "work_to_part_J_per_m2": 0.45, "work_to_part_before_sides_relax_J_per_m2": 0.62, "work_to_part_by_PET_MAD_J_per_m2": 0.18, "given_back_as_sides_relax_J_per_m2": {"film": 0.13, "ceramic": 0.04}, "contact_angle_degrees": 148, "metal_surface_energy_J_per_m2": 2.86, "ceramic_surface_energy_mean_of_both_faces_J_per_m2": 0.19, "first_layer_above_highest_ceramic_atom_angstrom": 3.04, "first_layer_to_nearest_ceramic_atom": {"Ta–Br": {"least_angstrom": 2.78, "mean_angstrom": 3.85, "film_atoms": 14, "film_atoms_near_the_least": 3, "near_means_within_angstrom": 0.35}, "Ta–K": {"least_angstrom": 3.52, "mean_angstrom": 4.0, "film_atoms": 14, "film_atoms_near_the_least": 5, "near_means_within_angstrom": 0.35}}, "in_the_top_angstrom_of_a_cell_of_the_bare_face": "1 Br and 1 K", "area_angstrom2": 106.8, "film_principal_strains": [0.0019, -0.0082], "angle_as_laid_between_film_shortest_in_plane_bond_and_face_shortest_repeat_degrees": 35.5, "k_mesh": [6, 1, 1], "electron_barrier_with_HSE06_edges_eV": 1.92, "ceramic_HSE06_gap_on_its_mesh_eV": 5.69, "barrier_range_over_the_middle_atoms_eV": 0.54, "barrier_definition": "The bulk's HSE06 conduction edge, lined up on the electrostatic potential at the slab's middle atoms, less the slab's r²SCAN+rVV10 Fermi level. The range is the span of those atoms' line-ups. That span is between single sites of a thin, relaxed slab, and isn't the mean's error. In 173 test designs the innermost atoms alone moved the mean by at most about 0.25 eV.", "crystals": ["KBr is indexed in Fm-3m, with a = 6.537 Å, as DFT relaxed it. It started from the Crystallography Open Database's entry 9008650, which PET-MAD relaxed first."], "structure_relaxed_by_PET_MAD": {"cell_angstrom": [[4.622, 0.0, 0.0], [0.0, 23.11, 0.0], [0.0, 0.0, 27.936]], "elements": ["Br", "Br", "Br", "Br", "Br", "K", "K", "K", "K", "K", "Br", "Br", "Br", "Br", "Br", "K", "K", "K", "K", "K", "Br", "Br", "Br", "Br", "Br", "K", "K", "K", "K", "K", "Ta", "Ta", "Ta", "Ta", "Ta", "Ta", "Ta", "Ta", "Ta", "Ta", "Ta", "Ta", "Ta", "Ta", "Ta", "Ta", "Ta", "Ta", "Ta", "Ta", "Ta", "Ta", "Ta", "Ta", "Ta", "Ta", "Ta", "Ta", "Ta", "Ta", "Ta", "Ta", "Ta", "Ta", "Ta", "Ta", "Ta", "Ta", "Ta", "Ta", "Ta", "Ta", "Ta", "Ta", "Ta", "Ta", "Ta", "Ta", "Ta", "Ta", "Ta", "Ta", "Ta", "Ta", "Ta", "Ta"], "positions_angstrom": [[2.312, 2.307, 5.5], [2.312, 6.929, 5.5], [2.312, 11.551, 5.5], [2.312, 16.173, 5.5], [2.312, 20.795, 5.5], [0.002, 23.105, 5.517], [0.002, 4.617, 5.517], [0.002, 9.239, 5.517], [0.002, 13.861, 5.517], [0.002, 18.483, 5.517], [0.0, 0.0, 8.8], [0.0, 4.622, 8.8], [0.0, 9.244, 8.8], [0.0, 13.866, 8.8], [0.0, 18.488, 8.8], [2.311, 2.311, 8.8], [2.311, 6.933, 8.8], [2.311, 11.555, 8.8], [2.311, 16.177, 8.8], [2.311, 20.799, 8.8], [2.213, 2.582, 12.304], [2.219, 6.93, 12.307], [2.231, 11.507, 11.922], [2.222, 16.178, 12.307], [2.213, 20.535, 12.308], [-0.074, -0.005, 12.17], [-0.095, 4.739, 12.049], [-0.082, 9.291, 12.051], [-0.075, 13.755, 12.061], [-0.096, 18.357, 12.051], [4.507, 1.684, 15.566], [6.816, 3.278, 15.162], [4.508, 4.974, 15.55], [6.817, 6.659, 15.116], [4.505, 8.274, 15.568], [6.814, 9.954, 15.476], [4.506, 11.596, 15.552], [6.812, 13.239, 15.504], [4.503, 14.914, 15.572], [6.814, 16.528, 15.123], [4.508, 18.209, 15.547], [6.819, 19.907, 15.144], [4.508, 21.496, 15.563], [6.817, 0.032, 15.549], [4.496, 0.037, 17.765], [6.809, 1.724, 17.705], [4.496, 3.345, 17.724], [6.81, 4.986, 17.641], [4.495, 6.625, 17.716], [6.809, 8.256, 17.685], [4.496, 9.936, 17.745], [6.807, 11.589, 17.725], [4.495, 13.25, 17.749], [6.807, 14.936, 17.69], [4.495, 16.562, 17.717], [6.81, 18.201, 17.64], [4.496, 19.841, 17.723], [6.81, 21.46, 17.707], [4.49, 1.689, 20.106], [6.801, 3.34, 20.106], [4.49, 4.991, 20.106], [6.801, 6.642, 20.106], [4.49, 8.292, 20.106], [6.801, 9.943, 20.106], [4.49, 11.594, 20.106], [6.801, 13.244, 20.106], [4.49, 14.895, 20.106], [6.801, 16.546, 20.106], [4.49, 18.197, 20.106], [6.801, 19.847, 20.106], [4.49, 21.498, 20.106], [6.801, 0.038, 20.106], [4.49, 0.038, 22.436], [6.801, 1.689, 22.436], [4.49, 3.34, 22.436], [6.801, 4.991, 22.436], [4.49, 6.642, 22.436], [6.801, 8.292, 22.436], [4.49, 9.943, 22.436], [6.801, 11.594, 22.436], [4.49, 13.244, 22.436], [6.801, 14.895, 22.436], [4.49, 16.546, 22.436], [6.801, 18.197, 22.436], [4.49, 19.848, 22.436], [6.801, 21.498, 22.436]]}, "structure_relaxed_by_DFT": {"cell_angstrom": [[4.622, 0.0, 0.0], [0.0, 23.11, 0.0], [0.0, 0.0, 27.936]], "elements": ["Br", "Br", "Br", "Br", "Br", "K", "K", "K", "K", "K", "Br", "Br", "Br", "Br", "Br", "K", "K", "K", "K", "K", "Br", "Br", "Br", "Br", "Br", "K", "K", "K", "K", "K", "Ta", "Ta", "Ta", "Ta", "Ta", "Ta", "Ta", "Ta", "Ta", "Ta", "Ta", "Ta", "Ta", "Ta", "Ta", "Ta", "Ta", "Ta", "Ta", "Ta", "Ta", "Ta", "Ta", "Ta", "Ta", "Ta", "Ta", "Ta", "Ta", "Ta", "Ta", "Ta", "Ta", "Ta", "Ta", "Ta", "Ta", "Ta", "Ta", "Ta", "Ta", "Ta", "Ta", "Ta", "Ta", "Ta", "Ta", "Ta", "Ta", "Ta", "Ta", "Ta", "Ta", "Ta", "Ta", "Ta"], "positions_angstrom": [[2.312, 2.307, 5.5], [2.312, 6.929, 5.5], [2.312, 11.551, 5.5], [2.312, 16.173, 5.5], [2.312, 20.795, 5.5], [0.002, 23.105, 5.517], [0.002, 4.617, 5.517], [0.002, 9.239, 5.517], [0.002, 13.861, 5.517], [0.002, 18.483, 5.517], [0.0, 0.0, 8.8], [0.0, 4.622, 8.8], [0.0, 9.244, 8.8], [0.0, 13.866, 8.8], [0.0, 18.488, 8.8], [2.311, 2.311, 8.8], [2.311, 6.933, 8.8], [2.311, 11.555, 8.8], [2.311, 16.177, 8.8], [2.311, 20.799, 8.8], [2.288, 2.249, 11.943], [2.274, 6.829, 12.406], [2.289, 11.477, 11.93], [2.272, 16.155, 12.39], [2.275, 20.619, 12.448], [-0.026, -0.004, 12.055], [-0.029, 4.465, 12.062], [-0.026, 9.247, 12.059], [-0.026, 13.719, 12.058], [-0.039, 18.394, 12.08], [4.539, 1.737, 15.544], [6.851, 3.414, 15.486], [4.546, 5.047, 15.595], [6.857, 6.692, 15.178], [4.544, 8.347, 15.588], [6.849, 9.984, 15.528], [4.538, 11.65, 15.535], [6.847, 13.296, 15.562], [4.542, 14.935, 15.578], [6.857, 16.619, 15.207], [4.548, 18.246, 15.597], [6.856, 19.866, 15.26], [4.541, 21.561, 15.561], [6.845, 0.105, 15.586], [4.54, 0.092, 17.788], [6.85, 1.76, 17.765], [4.541, 3.388, 17.794], [6.852, 5.062, 17.72], [4.542, 6.698, 17.778], [6.852, 8.321, 17.72], [4.54, 10.001, 17.792], [6.85, 11.639, 17.767], [4.54, 13.291, 17.793], [6.852, 14.981, 17.719], [4.542, 16.593, 17.778], [6.853, 18.245, 17.704], [4.542, 19.906, 17.777], [6.851, 21.516, 17.722], [4.54, 1.741, 20.085], [6.851, 3.392, 20.085], [4.54, 5.042, 20.085], [6.851, 6.693, 20.085], [4.54, 8.344, 20.085], [6.851, 9.994, 20.085], [4.54, 11.645, 20.085], [6.851, 13.296, 20.085], [4.54, 14.947, 20.085], [6.851, 16.598, 20.085], [4.54, 18.248, 20.085], [6.851, 19.899, 20.085], [4.54, 21.55, 20.085], [6.851, 0.09, 20.085], [4.54, 0.09, 22.415], [6.851, 1.741, 22.415], [4.54, 3.392, 22.415], [6.851, 5.042, 22.415], [4.54, 6.693, 22.415], [6.851, 8.344, 22.415], [4.54, 9.994, 22.415], [6.851, 11.645, 22.415], [4.54, 13.296, 22.415], [6.851, 14.947, 22.415], [4.54, 16.598, 22.415], [6.851, 18.248, 22.415], [4.54, 19.899, 22.415], [6.851, 21.55, 22.415]]}, "notes_on_the_results": {"warnings": ["The ceramic's top, from which the height is taken, is at its highest Br, and 0.37 Å above the bare face's. Of the atoms in its outer 1 Å, 3 of 5 Br have risen by 0.31 to 0.37 Å and 2 of 5 Br have sunk by 0.14 to 0.15 Å. The rest have kept their heights within 0.1 Å.", "The ceramic itself would cleave for less than the work of adhesion, at 0.37 J/m²."]}, "run_times": ["search of a film's placings with PET-MAD (86 atoms): 64 s on 16 vCPUs (AMD EPYC).", "r²SCAN+rVV10 relaxation of a slab, 5 runs (30 to 86 atoms): 24 to 207 s each on 16 vCPUs (AMD EPYC, Intel Xeon).", "r²SCAN+rVV10 relaxation of a joined cell (86 atoms): 308 s on 16 vCPUs (AMD EPYC).", "r²SCAN+rVV10 relaxation of a bare slab, 2 runs (30 atoms): 23 to 62 s each on 16 vCPUs (AMD EPYC, Intel Xeon).", "r²SCAN+rVV10 relaxation of a bare film in the DFT code, 2 runs (56 atoms): 106 to 210 s each on 16 vCPUs (AMD EPYC).", "r²SCAN+rVV10 single point of a crystal (2 atoms): 8 s on 16 vCPUs (Intel Xeon).", "HSE06 single point of a crystal (2 atoms): 5 s on 16 vCPUs (Intel Xeon).", "r²SCAN+rVV10 single point of a joined cell (86 atoms): 43 s on 16 vCPUs (AMD EPYC)."]}